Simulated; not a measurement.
{"formula": "VCoSn", "space_group": "F-43m", "property": "Seebeck coefficient against doping and temperature", "of": {"carriers": "holes"}, "method": {"name": "Boltzmann equation at a constant relaxation time, on HSE06's bands with spin–orbit coupling", "program": "The DFT code and BoltzTraP2 26.3.1", "known_error": "In our tests on 16 doped crystals with gaps under 1 eV in r²SCAN, it missed 66 measured coefficients by 20 μV/K in the median, and nine in ten by under 70. Our tests had bands that were fitted to HSE06's levels at fewer k-points."}, "notes": ["In an intermetallic compound of a transition metal, HSE06 can make the gap far too wide.", "Each mass is that of one parabolic band with as many holes and the same conductivity or Seebeck coefficient. Those are of the holes alone, and count the undoped crystal's own among them.", "While one sign of carrier conducts, the coefficient depends on how the relaxation time changes with energy, and not on its length. The second set of values has scattering in proportion to the density of states, which in doped crystals missed measurements by more, nearly always falling short, and sometimes had the wrong sign.", "Doping only moves the Fermi level in the static crystal's bands, which is crude at 10²¹ per cm³. Phonon drag and polarons are left out, and whether the crystal can be so doped or so heated isn't calculated.", "The remaining notes are on the crystal's structure and ground state.", "r²SCAN puts the magnetic metals Cr, Fe and Co too low in energy beside many of their compounds, so one that has been made can seem unstable, most of all where that element is among its competing phases.", "In an intermetallic compound, boride, carbide or silicide of a transition metal, the gap in r²SCAN can be too wide as well as too narrow."], "caution": "Some of these results are doubtful; see the notes after them.", "structure": {"cell": {"a": 5.762}, "sites": [["V", "4a", 0, 0, 0], ["Co", "4c", 0.25, 0.25, 0.25], ["Sn", "4b", 0.5, 0.5, 0.5]], "relaxed_in": "r²SCAN", "starting_structure": "a calculated one from the Alexandria database"}, "values": {"net_doping_per_cm3": [1e+18, 1e+19, 1e+20, 1e+21], "seebeck_coefficient_microvolt_per_K": {"300 K": [736, 538, 342, 166], "600 K": [848, 649, 452, 261], "900 K": [699, 701, 506, 310]}, "seebeck_coefficient_with_scattering_by_density_of_states_microvolt_per_K": {"300 K": [664, 466, 272, 104], "600 K": [765, 566, 369, 180], "900 K": [258, 622, 434, 241]}, "conductivity_over_relaxation_time_1e18_per_ohm_m_s": {"300 K": [0.018, 0.18, 1.8, 17], "600 K": [0.015, 0.15, 1.5, 15], "900 K": [0.016, 0.13, 1.3, 12]}, "undoped_seebeck_coefficient_microvolt_per_K": {"600 K": -42, "900 K": -43}, "undoped_seebeck_coefficient_with_scattering_by_density_of_states_microvolt_per_K": {"600 K": -734, "900 K": -530}, "undoped_conductivity_over_relaxation_time_1e18_per_ohm_m_s": {"600 K": 7.8e-05, "900 K": 0.0097}, "undoped_carriers_of_each_sign_per_cm3": {"600 K": 2300000000000000.0, "900 K": 3.4e+17}, "fermi_level_below_the_valence_band_top_eV": {"300 K": [-0.15, -0.09, -0.03, 0.05], "600 K": [-0.37, -0.25, -0.13, 0.0], "900 K": [-0.61, -0.44, -0.26, -0.08]}, "conductivity_mass_in_electron_masses": {"300 K": [1.6, 1.6, 1.6, 1.6], "600 K": [1.8, 1.8, 1.8, 1.9], "900 K": [2.2, 2.2, 2.2, 2.3]}, "seebeck_mass_in_electron_masses": {"300 K": [6.6, 6.6, 6.6, 7.1], "600 K": [7.8, 7.8, 7.8, 8.0], "900 K": [7.9, 7.9, 7.9, 7.9]}, "highest_power_factor_over_relaxation_time_1e10_W_per_m_K2_s": {"300 K": 47, "600 K": 100, "900 K": 120}, "doping_at_that_power_factor_per_cm3": {"300 K": 1e+21, "600 K": 1e+21, "900 K": 1e+21}, "seebeck_coefficient_at_that_power_factor_microvolt_per_K": {"300 K": 166, "600 K": 261, "900 K": 310}, "gap_of_these_bands_eV": 1.31}, "ground_state": {"method": "r²SCAN", "program": "dft", "energy_above_hull_meV_per_atom": 11, "magnetic_order": "none"}, "notes_on_the_results": {"notes": ["HSE06's levels were calculated at every k-point. A rough fit to them, from r²SCAN's bands, served only to choose the first of those k-points.", "The bands have a gap of 1.31 eV, against a gap of 0.85 eV in r²SCAN with spin–orbit coupling.", "Within 0.3 eV of their top, the valence bands have maxima at L (4 valleys), at L (4 valleys, 0.02 eV lower), at W (6 valleys, in one spin–orbit branch, 0.09 eV lower), at Γ (one valley, 0.13 eV lower) and further off at other points. Valleys with a barrier of under 15 meV between them count as one. Where the coupling parts the spins, a valley that is named for a point may lie beside it. Where two bands cross, the interpolation can make the crossing look like a valley.", "The sums count the calculated bands' states within 1.2 eV of the band edges, with BoltzTraP2's limit on the Fermi function's argument (fd._FD_XMAX) set to 60. For the second set, our script finds the mean squared velocity at each energy in bins of 0.005 meV, on up to eight randomly shifted k-meshes.", "BoltzTraP2 interpolated the bands from 144 k-points that symmetry leaves distinct, and misses further points near the edges by about 1 meV. As a check, the sums were repeated with those further points in the interpolation, with other random shifts. That changes the given tables of Seebeck coefficients and conductivities by 3% or less, with a coefficient's size taken as at least 86 μV/K and at most 500.", "The undoped crystal's own electrons and holes change the coefficient by 10 μV/K or more up to 10¹⁸ per cm³ at 900 K, and the second set's often at heavier doping and lower temperature too. Those values hang on the gap, and on giving electrons and holes the same relaxation time.", "The undoped values hang on the gap, and the coefficient above all on the assumption that electrons and holes have the same relaxation time. At 600 K they hold only for a perfect crystal, since a real one's defects can outnumber so few carriers. At 300 K so few carriers cross the gap that they aren't given.", "The highest power factor is sought among the dopings of 10¹⁷ to 10²¹ per cm³ that give the coefficient the carriers' own sign, and leave the Fermi level within 0.5 eV of the gap. At 300, 600 and 900 K it is still rising at one of those limits."]}, "run_times": {"this_property": ["r²SCAN+SOC single point with band energies, 7 runs (3 atoms, 7×7×7 k-mesh): from 4 s (bands at 10 k-points) to 21 s (bands at 138 k-points) on 4 vCPUs, summing to 71 s.", "Gaussian-process model of a hybrid's correction to the bands, 5 runs: 2 to 5 s each on 4 vCPUs, summing to 17 s.", "HSE06+SOC single point with band energies, 4 runs (3 atoms, 5×5×5 k-mesh, light settings): from 20 s (bands at 20 k-points) to 31 s (bands at 28 k-points) on 16 vCPUs (AMD EPYC), summing to 98 s.", "HSE06+SOC single point with band energies, 2 runs (3 atoms, 5×5×5 k-mesh, light settings): 25 s (bands at 6 k-points) and 2.7 min (bands at 287 k-points) on 16 vCPUs (Intel Xeon).", "BoltzTraP2, band interpolation and Boltzmann transport, 2 runs (3 atoms, 14 bands): 29 s (144 irreducible k-points) and 37 s (184 irreducible k-points) on 4 vCPUs (AMD EPYC).", "BoltzTraP2, band interpolation and search for valleys (3 atoms, 14 bands, 144 irreducible k-points): 7 s on 4 vCPUs (AMD EPYC).", "Together these used 87 vCPU-minutes."]}}